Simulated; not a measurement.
{"formula": "Ba4BiTe2Br", "space_group": "I4/mmm", "property": "Bader charges", "method": {"name": "r²SCAN+rVV10, with Bader's analysis of the density", "program": "our DFT code", "known_error": "In our tests on over 100 crystals, our DFT code's and VASP's mean charges of an element differed by 0.01 e in the median, and by about 0.3 e at most, in perchlorates, where our DFT code's match a calculation with all the electrons."}, "notes": ["A Bader charge is not an oxidation state: in a salt it's usually smaller, and in an alloy it also counts how the atoms share the space.", "Our own script averages the atoms' charges, and gives any maximum of the density on a bond between two like atoms of a non-metal or metalloid to those atoms.", "The values leave out spin–orbit coupling.", "The remaining notes are on the crystal's structure and ground state.", "The ground state's two gaps alone don't show whether spin–orbit coupling has inverted the bands.", "Without spin–orbit coupling, the gap in r²SCAN+rVV10 of a compound of Pb, Bi or Po can be far wider than the real one, as it is in PbTe and Bi₂Te₃.", "With spin–orbit coupling a gap in r²SCAN+rVV10 is usually too narrow, unless the bands are inverted, so it needn't be nearer the real one than the gap without."], "structure": {"cell": {"a": 6.984, "c": 14.032}, "sites": [["Ba", "4c", 0, 0.5, 0], ["Ba", "4e", 0, 0, 0.2445], ["Bi", "2a", 0, 0, 0], ["Te", "4d", 0, 0.5, 0.25], ["Br", "2b", 0, 0, 0.5]], "relaxed_in": "r²SCAN+rVV10", "starting_structure": "a calculated one from the Alexandria database"}, "values": {"mean_charges_e": {"Ba": 1.38, "Bi": -1.79, "Te": -1.43, "Br": -0.86}, "mean_basin_volumes_Å3": {"Ba": 30.6, "Bi": 62.1, "Te": 56.6, "Br": 44.4}}, "ground_state": {"method": "r²SCAN+rVV10", "program": "our DFT code", "energy_above_hull_meV_per_atom": 20, "magnetic_order": "none"}, "run_times": {"this_property": ["Our DFT code, r²SCAN+rVV10 single point with Bader charges (8 atoms, 147 k-points): 43 s on 4 vCPUs (Intel Xeon)."]}}